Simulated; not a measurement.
{"formula": "Ti5Al2C2N", "space_group": "R-3m", "property": "plasma frequency and Fermi velocity", "method": {"name": "r²SCAN", "program": "The DFT code and BoltzTraP2 26.3.1", "known_error": "In our tests on 28 metals, its plasma frequencies missed the measured ones by 13% in the median and were mostly too high, most of all in the magnets Fe and FeSn, at 1.7 and 2.6 times the measured."}, "notes": ["BoltzTraP2 interpolated the bands from 450 irreducible k-points. The sums over the Fermi surface are at 300 K, without spin–orbit coupling. The plasma frequency is Drude's, unscreened. All electrons are taken to have one mean free path λ, which isn't calculated. Correlations that make electrons heavier are left out."], "values": {"plasma_frequency_eV": 2.96, "rms_fermi_velocity_1e5_m_per_s": 3.28, "resistivity_times_mean_free_path_1e-16_ohm_m2": 20.5, "lowest_plasma_frequency_eV": 1.92, "highest_plasma_frequency_eV": 3.36, "resistivity_times_mean_free_path_along_best_axis_1e-16_ohm_m2": 16.1, "resistivity_times_mean_free_path_along_worst_axis_1e-16_ohm_m2": 46.0}, "structure": {"cell": {"a": 3.043, "c": 48.107}, "sites": [["Ti", "3a", 0, 0, 0], ["Ti", "6c", 0, 0, 0.1901], ["Ti", "6c", 0, 0, 0.2838], ["Al", "6c", 0, 0, 0.0968], ["C", "6c", 0, 0, 0.3602], ["N", "3b", 0, 0, 0.5]], "relaxed_in": "r²SCAN", "starting_structure": "a calculated one, made by putting other elements into a structure from the Materials Project or the Crystallography Open Database and relaxing it with the learned potential PET-OMat"}, "ground_state": {"method": "r²SCAN", "program": "dft", "energy_above_hull_meV_per_atom": 7, "magnetic_order": "none"}, "notes_on_the_results": {"notes": ["The plasma frequency is 3.36 eV in the ab plane and 1.92 along c, with a root mean square of 2.96. On their own k-mesh, these sums have 0.40 states per eV and atom at the Fermi level.", "The resistivity times λ is 16.1 × 10⁻¹⁶ Ω m² in the ab plane and 46.0 along c, with a harmonic mean of 20.5."]}, "run_times": {"this_property": ["r²SCAN single point with band energies (10 atoms, 338 k-points, bands at 65 k-points): 13 s on 4 vCPUs (AMD EPYC).", "r²SCAN single point with band energies, 4 runs (10 atoms, 338 k-points): from 7 s (bands at 196 k-points) to 13 s (bands at 450 k-points) on 16 vCPUs (AMD EPYC), summing to 39 s.", "BoltzTraP2, band interpolation and Boltzmann transport, 3 runs (10 atoms, 6 bands): from 5 s (196 irreducible k-points) to 7 s (450 irreducible k-points) on 4 vCPUs (Intel Xeon), summing to 19 s.", "Together these used 13 vCPU-minutes."]}}